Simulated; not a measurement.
{"formula": "NiIrF6", "space_group": "R-3", "property": "orbital make-up of the electronic states", "method": {"name": "r²SCAN+U (U = 2.4 eV on Ni), with Löwdin's projections of the states", "program": "our DFT code", "known_error": "In our tests on eleven compounds of Cr to Ni, VASP's U, which acts on other orbitals than our DFT code's, gave the d states 1 to 9 points more of the valence edge, in one made the lowest empty state another band's, and moved the d states' centre up by up to 0.4 eV and the anion's p down by up to 0.6 in the five where those were compared, while another choice of orbitals often changes a share by 10 to 60% of itself."}, "notes": ["Our DFT code projects the states on free atoms' orbitals, made orthogonal by Löwdin's method, and our own script averages over energy, so counts and shares are approximate.", "A shell's centre is the mean energy of the middle 80% of its filled states, over all its element's atoms, and its marks are the means around their 10% and 90% points. Its count includes its share of the bonds, so a formally empty shell has one too.", "What a shell has below the lowest energy that is counted, as in the 2s bands of N, O and F, is left out, so its count can be short.", "Energies are from the valence-band top, and states are counted down to −12 eV. A shell may have gaps between its marks, so its centre is a mean and needn't be a level. Weight in a distant band can pull a mark far out, and the centre too.", "The U lowers the filled states of the shell that it acts on and raises the empty ones, so these figures depend on its size.", "The shares of the highest filled and the lowest empty state are means over any states that are degenerate with them. Those within 0.3 eV can differ, since a flatter band nearby can outweigh that state.", "The rest of the states lies in shells that aren't named, such as most elements' outer s, or in no orbital, as between the atoms. Most metals' empty p shells aren't projected on, so their neighbours' counts and shares take in part of that weight.", "These states are calculated without spin–orbit coupling, which would split Ir 5d.", "The remaining notes are on the crystal's structure and ground state.", "r²SCAN+U can choose the wrong magnetic order, or give one to a crystal that really has none."], "caution": "The crystal's structure or ground state is in some doubt; see the notes after the results.", "structure": {"cell": {"a": 4.957, "c": 13.666}, "sites": [["Ni", "3a", 0, 0, 0], ["Ir", "3b", 0, 0, 0.5], ["F", "18f", 0.0082, 0.3559, 0.2499]], "relaxed_in": "r²SCAN+U (U = 2.4 eV on Ni)", "starting_structure": "a calculated one, made by putting other elements into a structure from the Materials Project or the Crystallography Open Database and relaxing it with the learned potential PET-OMat"}, "values": {"filled_shells": {"Ni 3d": {"electrons_per_atom": 8.1, "centre_eV": -3.13, "lower_mark_eV": -6.2, "upper_mark_eV": -1.9}, "Ir 5d": {"electrons_per_atom": 6.4, "centre_eV": -3.17, "lower_mark_eV": -7.5, "upper_mark_eV": -0.1}, "F 2p": {"electrons_per_atom": 5.6, "centre_eV": -4.77, "lower_mark_eV": -7.1, "upper_mark_eV": -2.5}}, "shares_within_0.3_eV_of_the_valence_band_top_percent": {"Ir 5d": 65, "F 2p": 30, "Ni 3d": 3, "the rest": 1}, "shares_within_0.3_eV_of_the_conduction_band_bottom_percent": {"Ir 5d": 70, "F 2p": 27, "Ni 3d": 1, "the rest": 1}, "shares_of_the_highest_filled_state_percent": {"Ir 5d": 67, "F 2p": 32, "Ni 3d": 1, "the rest": 1}, "shares_of_the_lowest_empty_state_percent": {"Ir 5d": 72, "F 2p": 27, "the rest": 1}, "other_spins_edge_below_the_valence_band_top_eV": 0.17, "other_spins_edge_above_the_conduction_band_bottom_eV": 2.39, "top_and_bottom_have_opposite_spins": false}, "ground_state": {"method": "r²SCAN+U", "program": "our DFT code", "energy_above_hull_meV_per_atom": 0, "magnetic_order": "ferromagnetic"}, "notes_on_the_results": {"notes": ["The remaining notes are on the crystal's structure and ground state.", "The crystal has moments on Ir, which has no U, and in our tests on such compounds the gap in r²SCAN+U was typically a third of HSE06's.", "The ground state leaves out spin–orbit coupling, which is strong on Ir, and can change or remove the moments, and with them the order and any gap.", "A further run with spin–orbit coupling ended with markedly other moments than the ground state's, which may or may not be the coupling's doing."]}, "run_times": {"this_property": ["Our DFT code, r²SCAN+U single point with density of states (8 atoms, 7×7×7 k-mesh, 14×14×14 k-mesh for the density of states, spin-polarised): 29 s on 16 vCPUs (AMD EPYC)."]}}